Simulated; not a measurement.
{"formula": "W7MoSe16", "space_group": "P-6m2", "property": "core-level binding energy in X-ray photoemission", "of": {"line": "Mo 3d5/2"}, "method": {"name": "HSE06 without the valence electrons' spin–orbit coupling, with a core electron taken out of one atom in a supercell of 72 atoms, and the valence electrons relaxed (ΔSCF)", "program": "dft", "known_error": "In our tests without moments, this calculation in HSE06 put 15 measured lines of elements past Ti too low by 0.4 to 2.8 eV, so only differences between one element's crystals should be set against measurements."}, "notes": ["The hole leaves the supercell charged. The DFT code adds 0.14 eV for its periodic images, with the electrons' permittivity of 6.4 to 14.6 that it gives in r²SCAN.", "Counted from the valence band's top, an energy tells as much of that top as of the atom's charge, and a spectrum that is counted from the Fermi level would lie higher.", "The energies are the calculation's own, with no measured line to set their scale. In the supercell, the DFT code's search for a lower state of the electrons was off. Satellites, vibrations and surfaces are left out."], "caution": "The crystal's structure or ground state is in some doubt; see the notes after the results.", "structure": {"cell": {"a": 6.602, "c": 13.143}, "sites": [["W", "1a", 0, 0, 0], ["W", "3j", 0.5, 0.5, 0], ["W", "3k", 0.8327, 0.1673, 0.5], ["Mo", "1d", "1/3", "2/3", 0.5], ["Se", "2g", 0, 0, 0.3737], ["Se", "2h", "1/3", "2/3", 0.1267], ["Se", "6n", 0.5001, 0.4999, 0.3734], ["Se", "6n", 0.8333, 0.1667, 0.1267]], "relaxed_in": "r²SCAN+rVV10", "starting_structure": "an ordered model of a disordered alloy, made by putting other elements into a structure from the Materials Project or the Crystallography Open Database and relaxing it with the learned potential PET-OMat"}, "values": {"binding_energy_from_the_valence_band_top_eV": 227.11, "counted_from": "the valence band's top"}, "ground_state": {"method": "r²SCAN+rVV10", "program": "dft", "energy_above_hull_meV_per_atom": 0, "magnetic_order": "none"}, "notes_on_the_results": {"notes": ["The same calculation in plain r²SCAN gives 228.80 eV. Part of that difference is the core's own, and alike in all of the element's crystals.", "The remaining notes are on the crystal's structure and ground state.", "At its size, the gap in r²SCAN+rVV10 is typically 20 to 40% too narrow, by our tests, and can be under half the real one."]}, "run_times": {"this_property": ["HSE06 single point (24 atoms, 24 k-points): 63 s on 16 vCPUs (AMD EPYC).", "r²SCAN DFPT permittivity and Born charges with their ground state (24 atoms, 81 k-points, further k-points of its own for the field's response): 64 s on 16 vCPUs (AMD EPYC).", "pydefect, image-charge correction: 2 s on 4 vCPUs (AMD EPYC).", "HSE06 ΔSCF core-level binding energy from a ground state and a spin-polarised core-hole run (72 atoms, 2×2×2 k-mesh): 50 min on 32 vCPUs (Intel Xeon).", "r²SCAN+rVV10 single point (24 atoms, 24 k-points): 23 s on 4 vCPUs (AMD EPYC).", "r²SCAN single point (24 atoms, 24 k-points): 16 s on 4 vCPUs (AMD EPYC).", "r²SCAN ΔSCF core-level binding energy from a ground state and a spin-polarised core-hole run (72 atoms, 2×2×2 k-mesh): 3.4 min on 16 vCPUs (AMD EPYC).", "Together these used 28 vCPU-hours."]}}